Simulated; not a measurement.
{"formula": "AmVO4", "space_group": "Fddd", "property": "Bader charges", "method": {"name": "r²SCAN, with Bader's analysis of the density", "program": "our DFT code", "known_error": "In our tests on over 100 crystals, our DFT code's and VASP's mean charges of an element differed by 0.01 e in the median, and by about 0.3 e at most, in perchlorates, where our DFT code's match a calculation with all the electrons."}, "notes": ["A Bader charge is not an oxidation state: in a salt it's usually smaller, and in an alloy it also counts how the atoms share the space.", "Our own script averages the atoms' charges, and gives any maximum of the density on a bond between two like atoms of a non-metal or metalloid to those atoms.", "The values leave out spin–orbit coupling.", "The remaining notes are on the crystal's structure and ground state.", "Nearly all the compounds of Am from which the hull is built are copies of like elements' compounds, so a missing competing phase is likelier than usual.", "A partly filled 5f shell has several states in r²SCAN, and a calculation can end in one that is up to 0.1 eV per atom above the lowest, with another gap and another ranking of the magnetic orders. In our tests against measurement, r²SCAN bound trivalent americium too weakly, by about 0.8 eV for each Am atom, and tetravalent by 0.4. So it can make americium divalent where it really isn't.", "The ground state's moments on americium are the spins alone, without the orbital moments that spin–orbit coupling brings. In trivalent americium, the usual kind, the orbital moment cancels the spin, so americium may really have no moment.", "r²SCAN puts the filled 5f levels of americium too high and the empty ones too low, so the real gap may be much wider than r²SCAN's, as it was by 1.5 to 2 eV in our tests of three dioxides.", "With spin–orbit coupling a gap in r²SCAN is usually too narrow, so it needn't be nearer the real one than the gap without.", "r²SCAN can choose the wrong magnetic order, or give one to a crystal that really has none."], "structure": {"origin_choice": 2, "cell": {"a": 6.418, "b": 10.212, "c": 10.437}, "sites": [["Am", "8a", 0.125, 0.125, 0.125], ["V", "8b", 0.125, 0.125, 0.625], ["O", "32h", 0.0446, 0.2825, 0.9637]], "relaxed_in": "r²SCAN", "starting_structure": "a guess, made by putting other elements into another crystal's structure, with its cell estimated from like compounds, by learned potentials and a fit to DFT's volumes"}, "values": {"mean_charges_e": {"Am": 2.23, "V": 2.25, "O": -1.12}, "mean_basin_volumes_Å3": {"Am": 16.8, "V": 7.5, "O": 15.3}}, "ground_state": {"method": "r²SCAN", "program": "our DFT code", "energy_above_hull_meV_per_atom": 0, "magnetic_order": "antiferromagnetic"}, "run_times": {"this_property": ["Our DFT code, r²SCAN single point with Bader charges (12 atoms, 6×6×6 k-mesh, spin-polarised): 95 s on 4 vCPUs (Intel Xeon)."]}}